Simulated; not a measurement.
{"formula": "Ba2SnIr3O12", "space_group": "C2", "property": "electric field gradients and quadrupole couplings", "method": {"name": "r²SCAN", "program": "dft", "known_error": "These runs use the DFT code's usual PAW data, as the ground state did."}, "notes": ["The gradients are for atoms at rest. Vzz is the tensor's principal value of largest size. A coupling is the size of eQVzz/h, for the isotope's tabulated quadrupole moment Q (Stone, IAEA, INDC(NDS)-0833, 2021). A site's number counts its element's sites in the structure's order.", "Spin–orbit coupling is left out, which can move the gradients at and beside Sn and Ir. In our tests it moved some heavy elements' by next to nothing, and Bi's in Bi₂Se₃ by over half.", "The gradients are those of the magnetic state, whose order, uneven filling of the orbitals or slight distortion can give a site a gradient or an asymmetry that the structure's symmetry forbids. Where it makes a site's atoms differ, the largest is given. An NQR line leaves out the hyperfine field of that order, which would split it.", "The gradient at Ir depends on how its open d shell is filled, which spin–orbit coupling, left out here, can change. In our tests on four salts of Fe with nearly degenerate d orbitals, the splittings were mostly 1.6 to 3 times too large.", "The remaining notes are on the crystal's structure and ground state.", "The ground state's band edges weren't searched for again with spin–orbit coupling, so its gap with that may be too wide. The ground state's two gaps alone don't show whether spin–orbit coupling has inverted the bands.", "With spin–orbit coupling a gap in r²SCAN is usually too narrow, unless the bands are inverted, so it needn't be nearer the real one than the gap without.", "The magnetic orders were compared without spin–orbit coupling, which is strong on Ir, and can change which is lowest.", "r²SCAN can choose the wrong magnetic order, or give one to a crystal that really has none."], "caution": "Some of these results are doubtful; see the notes after them.", "values": {"sites": {"Ba": {"Vzz_1e21_V_per_m2": 3.55, "asymmetry": 0.77, "isotope": "137Ba", "quadrupole_coupling_size_MHz": 20.3, "highest_NQR_line_MHz": 11.1}, "Sn": {"Vzz_1e21_V_per_m2": 7.03, "asymmetry": 0.53}, "Ir1": {"Vzz_1e21_V_per_m2": 9.2, "asymmetry": 0.31, "Vzz_axis": "towards a neighbouring O", "isotope": "191Ir", "quadrupole_coupling_size_MHz": 182, "highest_NQR_line_MHz": 92.2}, "Ir2": {"Vzz_1e21_V_per_m2": 24.9, "asymmetry": 0.49, "Vzz_axis": "at 66° to its shortest bond (to O)", "isotope": "191Ir", "quadrupole_coupling_size_MHz": 491, "highest_NQR_line_MHz": 255}, "O1": {"Vzz_1e21_V_per_m2": 8.43, "asymmetry": 0.65, "isotope": "17O", "quadrupole_coupling_size_MHz": 5.22, "highest_NQR_line_MHz": 1.46}, "O2": {"Vzz_1e21_V_per_m2": 9.62, "asymmetry": 0.25, "isotope": "17O", "quadrupole_coupling_size_MHz": 5.95, "highest_NQR_line_MHz": 1.76}, "O3": {"Vzz_1e21_V_per_m2": 7.53, "asymmetry": 0.5, "isotope": "17O", "quadrupole_coupling_size_MHz": 4.66, "highest_NQR_line_MHz": 1.34}, "O4": {"Vzz_1e21_V_per_m2": 7.72, "asymmetry": 0.6, "isotope": "17O", "quadrupole_coupling_size_MHz": 4.78, "highest_NQR_line_MHz": 1.35}, "O5": {"Vzz_1e21_V_per_m2": 7.45, "asymmetry": 0.82, "isotope": "17O", "quadrupole_coupling_size_MHz": 4.61, "highest_NQR_line_MHz": 1.26}, "O6": {"Vzz_1e21_V_per_m2": 8.23, "asymmetry": 0.31, "isotope": "17O", "quadrupole_coupling_size_MHz": 5.1, "highest_NQR_line_MHz": 1.5}}}, "structure": {"cell": {"a": 12.383, "b": 7.115, "c": 7.253, "beta": 125.75}, "sites": [["Ba", "4c", 0.1083, 0, 0.3567], ["Sn", "2a", 0, 0.5673, 0], ["Ir", "2b", 0, 0.5768, 0.5], ["Ir", "4c", 0.2478, 0.3282, 0.0053], ["O", "4c", 0.0874, 0.5951, 0.3462], ["O", "4c", 0.1143, 0.7838, 0.6752], ["O", "4c", 0.1149, 0.386, 0.6949], ["O", "4c", 0.1213, 0.7944, 0.0588], ["O", "4c", 0.1333, 0.3527, 0.102], ["O", "4c", 0.177, 0.0776, 0.8972]], "relaxed_in": "r²SCAN", "starting_structure": "a calculated one from the Alexandria database"}, "ground_state": {"method": "r²SCAN", "program": "dft", "energy_above_hull_meV_per_atom": 86, "magnetic_order": "antiferromagnetic", "kind_of_order_is_decided_in_this_method": false}, "notes_on_the_results": {"notes": ["By Löwdin's projections in the DFT code, Ir1's d orbitals hold 6.61 electrons, and dxy + dx²−y² − (dxz + dyz)/2 − dz² is 0.00, with z along the axis of Vzz; Ir2's d orbitals hold 6.70 electrons, and dxy + dx²−y² − (dxz + dyz)/2 − dz² is +0.36, with z along the axis of Vzz. These counts move charge from anions to cations, so they compare only between sites with like neighbours, and to about 0.03 electron. A positive imbalance makes Vzz more positive, but uneven p orbitals, which aren't counted, often outweigh it.", "The gradient at Ir1 and Ir2 is less sure than the known error says.", "Where the asymmetry is near 1, Vzz's sign and axis say little.", "The remaining notes are on the crystal's structure and ground state.", "The crystal's relaxation began in space group R-3m with 18 atoms in the primitive cell, and didn't keep that symmetry.", "Without a U, the gap in r²SCAN of a compound with moments on an open d shell can be several times too narrow."]}, "run_times": {"this_property": ["r²SCAN single point with electric field gradients (36 atoms, 72 k-points, spin-polarised): 29 s on 16 vCPUs (Intel Xeon).", "r²SCAN single point (36 atoms, 72 k-points, spin-polarised): 82 s on 16 vCPUs (AMD EPYC).", "Together these used 30 vCPU-minutes."]}}